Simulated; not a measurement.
{"formula": "Ca4Sn2N", "space_group": "I4_1/amd", "property": "orbital make-up of the electronic states", "method": {"name": "r²SCAN, with Löwdin's projections of the states", "program": "our DFT code", "known_error": "In our tests on 61 crystals, our DFT code and VASP agreed within 0.05 eV on a centre and 1 point on a share nine times in ten, but another choice of orbitals often changes a share by 10 to 60% of itself, and typically moves a centre by 0.1 eV, or by 0.3 for an early metal's d and 0.7 for a metal's p."}, "notes": ["Our DFT code projects the states on free atoms' orbitals, made orthogonal by Löwdin's method, and our own script averages over energy, so counts and shares are approximate.", "A shell's centre is the mean energy of the middle 80% of its filled states, over all its element's atoms, and its marks are the means around their 10% and 90% points. Its count includes its share of the bonds, so a formally empty shell has one too.", "What a shell has below the lowest energy that is counted, as in the 2s bands of N, O and F, is left out, so its count can be short.", "Energies are from the Fermi level, and states are counted down to −12 eV, or −17 for Sn 5s. A shell may have gaps between its marks, so its centre is a mean and needn't be a level. Weight in a distant band can pull a mark far out, and the centre too.", "Densities of states are of both spins, and are converged to about 5%, except beside narrow peaks and in dips. Those at the Fermi level are averaged over about 0.1 eV, so beside a steep edge they take in its tail.", "The rest of the states lies in shells that aren't named, such as most elements' outer s, or in no orbital, as between the atoms. Most metals' empty p shells aren't projected on, so their neighbours' counts and shares take in part of that weight.", "The empty d shell of Ca is projected on for the shares, and not for the counts.", "The d shell of Ca is wide enough to take in part of the neighbours' states, so its weight at the Fermi level can be too high.", "These states are calculated without spin–orbit coupling, which would split Sn 5p."], "values": {"filled_shells": {"Sn 5s": {"electrons_per_atom": 1.7, "centre_eV": -7.41, "lower_mark_eV": -8.6, "upper_mark_eV": -4.8}, "Sn 5p": {"electrons_per_atom": 3.7, "centre_eV": -2.12, "lower_mark_eV": -4.0, "upper_mark_eV": -0.6}, "N 2p": {"electrons_per_atom": 4.9, "centre_eV": -2.46, "lower_mark_eV": -3.3, "upper_mark_eV": -1.8}}, "states_at_the_fermi_level_per_eV_per_atom": 0.49, "mean_states_per_eV_per_atom_in_ranges_from_the_fermi_level": {"−1.5 to 0 eV": 0.26, "−0.3 to 0 eV": 0.44, "0 to 0.3 eV": 0.59, "0 to 1.5 eV": 0.33}, "shares_at_the_fermi_level_percent": {"Sn 5p": 45, "Ca 3d": 36, "Sn 5s": 4, "N 2p": 4, "the rest": 11}, "states_at_the_fermi_level_per_eV_per_atom_of_its_element": {"Ca 3d": 0.3, "Sn 5s": 0.075, "Sn 5p": 0.76, "N 2p": 0.14}}, "structure": {"origin_choice": 2, "cell": {"a": 4.874, "c": 28.936}, "sites": [["Ca", "8e", 0, 0.25, 0.1226], ["Ca", "8e", 0, 0.25, 0.7931], ["Sn", "8e", 0, 0.25, 0.2894], ["N", "4a", 0, 0.75, 0.125]], "relaxed_in": "r²SCAN", "starting_structure": "a calculated one, made by putting other elements into a structure from the Materials Project or the Crystallography Open Database and relaxing it with the learned potential PET-OMat"}, "ground_state": {"method": "r²SCAN", "program": "our DFT code", "energy_above_hull_meV_per_atom": 68, "magnetic_order": "none"}, "notes_on_the_results": {"notes": ["Within 1.5 eV of the Fermi level the density of states, per eV and atom and averaged over about 0.1 eV, is highest (0.59) at +0.15 eV. It stays above half of that from −0.33 to +0.68 eV. Within 1.5 eV of the Fermi level it is lowest (0.11) at +1.25 eV."]}, "run_times": {"this_property": ["Our DFT code, r²SCAN single point with density of states, 2 runs (14 atoms, 8×8×8 k-mesh, 14×14×14 k-mesh for the density of states): 54 to 59 s each on 16 vCPUs (AMD EPYC).", "Of these, the runs added for the analysis of the shells (methods run: r²SCAN) used 16 vCPU-minutes.", "Of these, the runs added for the analysis of the Fermi level (methods run: r²SCAN) used 14 vCPU-minutes.", "A calculation may also rest on runs that weren't added for it."]}}